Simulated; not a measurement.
{"formula": "Na2Ti3O7", "space_group": "P2_1/m", "property": "relaxed structure and ground state", "method": {"name": "r²SCAN", "program": "ABINIT 10.8.3", "in_general": "The crystal is relaxed with density functional theory in ABINIT, a plane-wave PAW code, using r²SCAN, a meta-GGA functional, with spin. DFT starts from a learned potential's guess (PET-MAD or PET-OMat) where that lies near the starting structure, and from the starting structure too where the guess goes far. A few collinear magnetic orders are tried wherever a moment survives, and the relaxation keeps the starting symmetry unless such an order lowers it. All this is at 0 K, for perfectly ordered crystals, without zero-point energy, spin–orbit coupling, a Hubbard U or long-range dispersion forces. ABINIT's PAW files are the JTH set, which was made with PBE.", "caveats": ["With this program's PAW files, the formation energies of some oxides, nitrides and fluorides lay 0.04 to 0.07 eV per atom from another program's in tests."]}, "values": {"volume_Å3_per_atom": 12.15, "density_g_per_cm3": 3.43, "formation_energy_eV_per_atom": -3.007, "band_gap_eV": 3.55, "least_direct_gap_eV": 3.57, "magnetic_order": "none"}, "structure": {"cell": {"a": 8.587, "b": 3.791, "c": 9.152, "beta": 101.74}, "sites": [["Na", "2e", -0.0006, 0.25, 0.1581], ["Na", "2e", 0.1818, 0.25, 0.5882], ["Ti", "2e", 0.5307, 0.25, 0.2801], ["Ti", "2e", 0.6471, 0.25, 0.9849], ["Ti", "2e", 0.749, 0.25, 0.6755], ["O", "2e", 0.3039, 0.25, 0.3173], ["O", "2e", 0.4152, 0.25, 0.0438], ["O", "2e", 0.5153, 0.25, 0.7533], ["O", "2e", 0.6496, 0.25, 0.4623], ["O", "2e", 0.7182, 0.25, 0.1876], ["O", "2e", 0.8247, 0.25, 0.9086], ["O", "2e", 0.9436, 0.25, 0.6535]], "relaxed_in": "r²SCAN", "starting_structure": "a measured one from the Crystallography Open Database", "before_relaxation": {"space_group": "P2_1/m", "cell": {"a": 8.571, "b": 3.804, "c": 9.135, "beta": 101.57}, "sites": [["Na", "2e", 0.008, 0.25, 0.154], ["Na", "2e", 0.182, 0.25, 0.595], ["Ti", "2e", 0.5278, 0.25, 0.2806], ["Ti", "2e", 0.642, 0.25, 0.9811], ["Ti", "2e", 0.7467, 0.25, 0.673], ["O", "2e", 0.291, 0.25, 0.313], ["O", "2e", 0.405, 0.25, 0.031], ["O", "2e", 0.497, 0.25, 0.745], ["O", "2e", 0.64, 0.25, 0.473], ["O", "2e", 0.721, 0.25, 0.195], ["O", "2e", 0.814, 0.25, 0.885], ["O", "2e", 0.938, 0.25, 0.645]]}}, "measured": ["Measured at an unlisted temperature: a = 8.571 Å, b = 3.804 Å, c = 9.135 Å and β = 101.57° (Andersson and Wadsley, Acta Crystallographica 14, 1245, 1961; COD 2310331). The relaxed volume is the same. In the measured cell, the relaxed fractional coordinates put every atom within 0.22 Å of its measured place."], "notes_on_the_results": {"notes": ["Relaxed Na₂Ti₃O₇: space group P2_1/m, 24 atoms in the primitive cell, 12.15 Å³ per atom, 3.43 g/cm³", "Neighbours: Na1 has 7 O at 2.46 to 2.72 Å. Na2 has 9 O (3 at 2.24 to 2.48 and 6 at 2.80 to 2.95 Å). Ti1 and Ti2 have 6 O at 1.77 to 2.19 Å [TiO₆ octahedron, uneven bonds, angles 78 to 105°]. Ti3 has 6 O (1 at 1.72 and 5 at 1.95 to 2.26 Å) [TiO₆ octahedron, uneven bonds, angles 76 to 104°]. O1 has 3 Ti (2 at 1.95 and 1 at 2.04 Å) and 2 Na at 2.72 and 2.88 Å. O2 has 4 Ti (2 at 1.97, 1 at 2.17 and 1 at 2.19 Å). O3 has 4 Ti (2 at 1.95, 1 at 2.19 and 1 at 2.26 Å, the nearest two 153° apart). O4 has 2 Ti at 1.77 and 1.96 Å (171° apart) and 2 Na at 2.48 Å. O5 has 2 Ti at 1.83 and 1.97 Å (108° apart) and 3 Na (1 at 2.48 and 2 at 2.80 Å). O6 has 2 Ti at 1.80 and 2.10 Å (106° apart) and 3 Na (1 at 2.46 and 2 at 2.57 Å). O7 has 1 Ti at 1.72 Å and 5 Na (1 at 2.24, 2 at 2.54 and 2 at 2.95 Å). The shortest Na–Ti distance is 3.04 Å, Ti–Ti 3.07 Å and Na–Na 3.46 Å.", "DFT ends in this structure both from the starting structure and from a learned potential's guess.", "Formation energy: −3.007 eV per atom, from bcc Na (space group Im-3m), ω-Ti (space group P6/mmm, lower in r²SCAN than its usual form) and O₂ molecules.", "Magnetism: no moments survive from a start with parallel spins.", "Band gap (r²SCAN): 3.55 eV, indirect, from Γ to the zone-boundary point k = (0, 0, 0.5). The least direct gap is 3.57 eV, at Γ. Here k is in the reciprocal axes of the conventional cell."]}, "run_times": {"this_calculation": ["The learned potential PET-MAD, first guess at the structure, which DFT may not use (24 atoms): 17 s on 4 vCPUs (Intel Xeon).", "ABINIT, r²SCAN single point, 3 runs (24 atoms): from 8.1 min to 11 min (both of those: 16 k-points, spin-polarised, light settings) on 16 vCPUs, summing to 29 min.", "The learned potential PET-OMat, finite-difference Hessian to precondition DFT's relaxation, 2 runs (24 atoms): 14 s each on 4 vCPUs (AMD EPYC).", "ABINIT, r²SCAN relaxation, 2 runs (24 atoms): 13 min (16 k-points, 3 steps) and 27 min (12 k-points, 9 steps) on 16 vCPUs.", "ABINIT, r²SCAN single point with band energies (24 atoms, 36 k-points, bands at 145 k-points): 15 min on 16 vCPUs (Intel Xeon).", "Together these used 23 vCPU-hours."]}}